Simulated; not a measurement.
{"formula": "BaSrAuBi", "space_group": "F-43m", "property": "Pockels effect", "method": {"name": "r²SCAN perturbation theory for χ⁽²⁾, the Raman tensors and the Born charges, and r²SCAN+rVV10 finite displacements for the vibrations at Γ, in a clamped cell at 0 K and at low optical frequency", "program": "The DFT code, with our own scripts for combining those by Veithen, Gonze and Ghosez's formula", "known_error": "In our tests on three crystals whose gaps in r²SCAN are under 1.5 eV, CdSe's r was 0.9 times the measured one, GaAs's 1.4 times, and CuCl's had the wrong sign."}, "notes": ["r is in Voigt's notation, with x, y and z along a, b and c. Symmetry gives the entries that aren't listed, and all change sign in the inverted crystal.", "Each largest value is over all polarisations of the light and directions of the field. The field's sense, which isn't given, is the one that makes r positive, and its parts' signs follow that.", "A field E changes the refractive index n by −n³rE/2.", "A direction in square brackets is a lattice vector's.", "If spin–orbit coupling, which this response leaves out, makes the real gap narrower than r²SCAN's is without it, the electrons' response is probably larger, and if it closes or inverts the gap these values don't hold.", "The tests that give the known error had no compound of Bi.", "The remaining notes are on the crystal's structure and ground state.", "Without spin–orbit coupling, the gap in r²SCAN+rVV10 of a compound of Pb, Bi or Po can be far wider than the real one, as it is in PbTe and Bi₂Te₃.", "With spin–orbit coupling a gap in r²SCAN+rVV10 is usually too narrow, so it needn't be nearer the real one than the gap without."], "structure": {"cell": {"a": 8.105}, "sites": [["Ba", "4a", 0, 0, 0], ["Sr", "4b", 0.5, 0.5, 0.5], ["Au", "4c", 0.25, 0.25, 0.25], ["Bi", "4d", 0.75, 0.75, 0.75]], "relaxed_in": "r²SCAN+rVV10", "starting_structure": "a calculated one from the Alexandria database"}, "values": {"largest_r_pm_per_V": 1.28, "largest_n3r_pm_per_V": 105, "largest_n3r_over_the_permittivity_along_the_field_pm_per_V": 3.5, "of_the_largest_r": {"light_polarised": "along [111]", "field": "along [111]", "electrons_part_pm_per_V": 0.6, "ions_part_pm_per_V": 0.67, "clamped_permittivity_along_the_field": 30.1, "vibrations_that_give_most": [{"frequency_cm-1": 93, "part_pm_per_V": 0.93, "kinetic_energy": "50% on Bi, 32% on Ba and 18% on Sr"}, {"frequency_cm-1": 39, "part_pm_per_V": -0.13, "kinetic_energy": "69% on Au and 17% on Bi"}, {"frequency_cm-1": 103, "part_pm_per_V": -0.12, "kinetic_energy": "61% on Sr and 38% on Ba"}]}, "r_pm_per_V": {"r41": 1.1}, "electrons_parts_pm_per_V": {"r41": 0.52}, "ions_parts_pm_per_V": {"r41": 0.58}, "refractive_index": 4.355}, "ground_state": {"method": "r²SCAN+rVV10", "program": "dft", "energy_above_hull_meV_per_atom": 44, "magnetic_order": "none"}, "notes_on_the_results": {"notes": ["The electrons' response keeps r²SCAN's own gap, which is about 0.9 eV on its k-mesh, though a mesh can miss the band edges. The cell is clamped, as above its acoustic resonances, so the part that a piezoelectric strain adds is left out.", "The product n³r is largest for about the same light and field as r.", "The ratio of n³r to the clamped permittivity along the field is largest for about the same light and field as r."]}, "run_times": {"this_property": ["r²SCAN DFPT Raman tensors and χ⁽²⁾ with their ground state (4 atoms, 4×4×4 k-mesh, 9×9×9 k-mesh for the density and further k-points of its own for the field's response): 5.1 min on 16 vCPUs (AMD EPYC).", "r²SCAN+rVV10 finite-difference Γ-point phonons with their ground state (4 atoms, 6×6×6 k-mesh): 11 s on 16 vCPUs (AMD EPYC).", "r²SCAN DFPT permittivity and Born charges with their ground state (4 atoms, 6×6×6 k-mesh, 10×10×10 k-mesh for the density and further k-points of its own for the field's response): 73 s on 4 vCPUs (AMD EPYC).", "Together these used 89 vCPU-minutes."]}}